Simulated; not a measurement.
{"formula": "V3O6(AsO4)", "space_group": "P-4m2", "property": "spin–orbit splittings at the band edges", "method": {"name": "r²SCAN with spin–orbit coupling", "program": "dft", "known_error": "In our tests on 11 semiconductors with no atom heavier than tellurium, r²SCAN's split-off energies were typically 5% under the measured ones (in Carrier and Wei, arXiv:cond-mat/0403409), while its gaps are usually too narrow, and its spin splittings have had only one test against measurement (Sakano et al., arXiv:1205.3005)."}, "notes": ["The bands, and so the gap, were made self-consistent with spin–orbit coupling, with no atom moved.", "The remaining notes are on the crystal's structure and ground state.", "The gap in r²SCAN+rVV10 is typically 20 to 30% too narrow, by our tests."], "values": {"r²SCAN_gap_without_the_coupling_eV": 1.85, "r²SCAN_gap_with_the_coupling_eV": 1.85, "valence_top_at": "Γ", "conduction_bottom_at": "Γ", "valence_spin_splitting_meV": 0, "valence_spin_splitting_coefficient_α_eV_Å": "under 0.05", "conduction_spin_splitting_meV": 0, "conduction_spin_splitting_coefficient_α_eV_Å": "under 0.05"}, "structure": {"cell": {"a": 6.43, "c": 4.169}, "sites": [["V", "1a", 0, 0, 0], ["V", "2g", 0, 0.5, 0.1358], ["As", "1b", 0.5, 0.5, 0], ["O", "2g", 0, 0.5, 0.7573], ["O", "4j", 0.2169, 0, 0.7646], ["O", "4k", 0.2869, 0.5, 0.2358]], "relaxed_in": "r²SCAN+rVV10", "starting_structure": "a calculated one, made by putting other elements into a structure from the Materials Project or the Crystallography Open Database and relaxing it with the learned potential PET-OMat"}, "ground_state": {"method": "r²SCAN+rVV10", "program": "dft", "energy_above_hull_meV_per_atom": 18, "magnetic_order": "none"}, "notes_on_the_results": {"notes": ["Without the coupling, neither edge is a threefold level that lies clear of the other bands, so no split-off energy is given.", "Spins at the valence edge: the band's two branches lie within 1 meV of each other. Near Γ they have no splitting that is linear in k, or one with a coefficient under 0.05 eV Å.", "Spins at the conduction edge: the band's two branches lie within 1 meV of each other. Near Γ they have no splitting that is linear in k, or one with a coefficient under 0.05 eV Å. The fit gives about 0.005, which is too small to be resolved here."]}, "run_times": {"this_property": ["r²SCAN single point, 2 runs (14 atoms): 7 s (48 k-points) and 18 s (216 k-points) on 4 vCPUs (AMD EPYC).", "r²SCAN single point with band energies, 2 runs (14 atoms, 48 k-points): 11 s (bands at 3 k-points) and 24 s (bands at 60 k-points) on 4 vCPUs (AMD EPYC).", "r²SCAN+SOC single point with band energies (14 atoms, 48 k-points, with a search for the band edges over many further k-points): 27 s on 16 vCPUs (AMD EPYC).", "Together these used 11 vCPU-minutes."]}}